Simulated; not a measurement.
{"formula": "Cu5Au2", "space_group": "C2/m", "property": "Bader charges", "method": {"name": "r²SCAN, with Bader's analysis of the density", "program": "our DFT code", "known_error": "In our tests on over 100 crystals, our DFT code's and VASP's mean charges of an element differed by 0.01 e in the median, and by about 0.3 e at most, in perchlorates, where our DFT code's match a calculation with all the electrons."}, "notes": ["A Bader charge is not an oxidation state: in a salt it's usually smaller, and in an alloy it also counts how the atoms share the space.", "Our own script averages the atoms' charges, and gives any maximum of the density on a bond between two like atoms of a non-metal or metalloid to those atoms.", "Electrons between the atoms, as in an electride, count as an atom's unless the density has a maximum there.", "The values leave out spin–orbit coupling."], "values": {"mean_charges_e": {"Cu": 0.22, "Au": -0.54}, "mean_basin_volumes_Å3": {"Cu": 11.4, "Au": 18.1}}, "structure": {"cell": {"a": 8.427, "b": 3.704, "c": 6.021, "beta": 98.12}, "sites": [["Cu", "2a", 0, 0, 0], ["Cu", "4i", 0.1462, 0, 0.428], ["Cu", "4i", 0.2881, 0, 0.8568], ["Au", "4i", 0.4251, 0, 0.2768]], "relaxed_in": "r²SCAN", "starting_structure": "a calculated one from the Alexandria database"}, "ground_state": {"method": "r²SCAN", "program": "our DFT code", "energy_above_hull_meV_per_atom": 10, "magnetic_order": "none"}, "run_times": {"this_property": ["Our DFT code, r²SCAN single point with Bader charges (7 atoms, 960 k-points): 46 s on 4 vCPUs (AMD EPYC)."]}}